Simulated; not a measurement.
{"formula": "PbAsO2Cl", "space_group": "P2_12_12_1", "property": "spin–orbit splittings at the band edges", "method": {"name": "r²SCAN with spin–orbit coupling", "program": "dft", "known_error": "In our tests on 11 semiconductors with no atom heavier than tellurium, r²SCAN's split-off energies were typically 5% under the measured ones (in Carrier and Wei, arXiv:cond-mat/0403409), while its gaps are usually too narrow, and its spin splittings have had only one test against measurement (Sakano et al., arXiv:1205.3005)."}, "notes": ["The bands, and so the gap, were made self-consistent with spin–orbit coupling, with no atom moved.", "The ground state's gap with the coupling is from another run, whose band edges were sought in another way.", "Coordinates of k are in the reciprocal axes of the conventional cell.", "The remaining notes are on the crystal's structure and ground state.", "The gap in r²SCAN is typically 20 to 30% too narrow, by our tests.", "With spin–orbit coupling a gap in r²SCAN is usually too narrow, so it needn't be nearer the real one than the gap without."], "caution": "The crystal's structure or ground state is in some doubt; see the notes after the results.", "values": {"r²SCAN_gap_without_the_coupling_eV": 3.84, "r²SCAN_gap_with_the_coupling_eV": 3.29, "valence_top_at": "Γ", "conduction_bottom_at": "near k = (0, 0, 0.29)", "valence_spin_splitting_meV": 0, "valence_spin_splitting_coefficient_α_eV_Å": "under 0.05", "conduction_spin_splitting_meV": 140, "conduction_spin_splitting_coefficient_α_eV_Å": 0.72}, "structure": {"cell": {"a": 7.007, "b": 9.985, "c": 11.449}, "sites": [["Pb", "4a", 0.0751, 0.0021, 0.4914], ["Pb", "4a", 0.1611, 0.3364, 0.7147], ["As", "4a", 0.0813, 0.6191, 0.4659], ["As", "4a", 0.1982, 0.3074, 0.1995], ["O", "4a", 0.0337, 0.7458, 0.3533], ["O", "4a", 0.1605, 0.4738, 0.1581], ["O", "4a", 0.1657, 0.745, 0.5709], ["O", "4a", 0.2016, 0.4268, 0.9051], ["Cl", "4a", 0.0663, 0.7652, 0.0314], ["Cl", "4a", 0.1551, 0.0203, 0.7587]], "relaxed_in": "r²SCAN", "starting_structure": "a measured one from the Crystallography Open Database"}, "ground_state": {"method": "r²SCAN", "program": "dft", "energy_above_hull_meV_per_atom": 0, "magnetic_order": "none"}, "notes_on_the_results": {"notes": ["Without the coupling, neither edge is a threefold level that lies clear of the other bands, so no split-off energy is given.", "Spins at the valence edge: the band's two branches lie within 1 meV of each other. Near Γ they have no splitting that is linear in k, or one with a coefficient under 0.05 eV Å. The fit gives about 0.025, which is too small to be resolved here.", "Spins at the conduction edge: the band's two branches lie 142 meV apart. The edge lies 0.114 Å⁻¹ from the zone-boundary point k = (0, 0, 0.5), where time reversal makes them meet, and 44 meV lower than the band there. Near that point they part by 2αk, with a linear coefficient α of 0.72 eV Å along [0 0 1] and next to nothing across it. The spins keep mostly to one axis, along [0 0 1]. Their component along it makes up 100% of their squared length, with each direction of k weighted by its splitting squared. Rashba's pattern makes up 0% of the spins' squared length, with the same weights.", "The remaining notes are on the crystal's structure and ground state.", "The ground state's band edges weren't searched for again with spin–orbit coupling, so its gap with that may be too wide."]}, "run_times": {"this_property": ["r²SCAN+SOC single point with band energies (40 atoms, 12 k-points, with a search for the band edges over many further k-points): 7.2 min on 16 vCPUs (AMD EPYC)."]}}